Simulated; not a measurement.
{"formula": "SbAs", "space_group": "R3m", "property": "relaxed structure and ground state", "method": {"name": "revPBE", "program": "dft", "in_general": "The crystal is relaxed with density functional theory in a plane-wave PAW code, using revPBE, a GGA functional, with spin. DFT starts from a learned potential's guess (PET-MAD or PET-OMat) where that lies near the starting structure, and from the starting structure too where the guess goes far. A few collinear magnetic orders are tried wherever a moment survives, and the relaxation keeps the starting symmetry unless such an order lowers it. All this is at 0 K, for perfectly ordered crystals, without zero-point energy, spin–orbit coupling, a Hubbard U or long-range dispersion forces.", "caveats": ["SbAs is usually described with Sb and As sharing the one site of arsenic's structure. This is an ordered model of it, in R3m."]}, "values": {"volume_Å3_per_atom": 27.84, "density_g_per_cm3": 5.87, "formation_energy_eV_per_atom": 0.027, "band_gap_eV": 0.0, "magnetic_order": "none"}, "structure": {"cell": {"a": 4.112, "c": 11.408}, "sites": [["Sb", "3a", 0, 0, 0.232], ["As", "3a", 0, 0, 0.7754]], "relaxed_in": "revPBE", "starting_structure": "a guess, made by ordering Sb and As on the sites of arsenic's structure, in the cell of an entry of the Crystallography Open Database", "before_relaxation": {"space_group": "R3m", "cell": {"a": 4.025, "c": 10.837}, "sites": [["Sb", "3a", 0, 0, 0.232], ["As", "3a", 0, 0, 0.768]]}}, "notes_on_the_results": {"notes": ["Relaxed SbAs: space group R3m, 2 atoms in the primitive cell, 27.84 Å³ per atom, 5.87 g/cm³", "Neighbours: Sb has 6 As (3 at 2.76 and 3 at 3.37 Å) [SbAs₃ trigonal pyramid]. As has 6 Sb (3 at 2.76 and 3 at 3.37 Å).", "The strongest bonds, judged by their lengths, form layers, and the shortest contact between those is Sb–As at 3.37 Å.", "Formation energy: 0.027 eV per atom, from rhombohedral Sb (space group R-3m) and grey As (space group R-3m).", "Magnetism: no moments survive from a start with parallel spins.", "Band gap (revPBE): none, as the valence and conduction bands overlap, by at least 0.47 eV. The density of states at the Fermi level, averaged over about 0.1 eV, is 0.12 per eV per atom."]}, "run_times": {"this_calculation": ["The learned potential PET-MAD, first guess at the structure, which DFT may not use (2 atoms): 29 s on 4 vCPUs (AMD EPYC).", "revPBE single point, 3 runs (2 atoms): from 3 s (6×6×6 k-mesh, spin-polarised, light settings) to 5 s (196 k-points, spin-polarised) on 4 vCPUs (AMD EPYC), summing to 11 s.", "revPBE relaxation, 3 runs (2 atoms): from 10 s (7×7×7 k-mesh, 8 steps) to 18 s (3,584 k-points, 7 steps) on 4 vCPUs (AMD EPYC), summing to 41 s.", "revPBE single point with band energies, 4 runs (2 atoms, 800 k-points): from 3 s (bands at 46 k-points) to 13 s (bands at 1,486 k-points) on 4 vCPUs, summing to 31 s.", "Together these used 7.5 vCPU-minutes."]}}